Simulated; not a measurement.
{"step": "CH3NH2* → CH3* + NH2*", "face": "NbSi₂(10-12)", "about": "Part of a network of reactions for the thermal atomic layer deposition of NbSi2 on itself. The slab was cut from the crystal at rev-vdW-DF2's lattice (a = 4.810, c = 6.607 Å), and is 7.6 Å thick, with its lowest 52% of atoms held and Si outermost. In rev-vdW-DF2 it had the lowest surface energy, by only 1 to 3%, of 24 endings of 6 low-index faces that aren't polar, each in its smallest cell, at chemical potentials midway between those of the film's equilibria with its two neighbouring solids. In rev-vdW-DF2's tests of this slab with Cl, CO and an adatom, a finer k-mesh than the energies' moved an energy of adsorption by up to 0.006 eV (0.5%), a wider cell (where the site was the same) by 0.01 eV (1.0%), and more held layers by 0.03 eV (2.5%), where the percentages are of those energies' mean size.", "method": "Plane-wave PAW DFT in our DFT code. rev-vdW-DF2 made the structures and vibrations, from starts that learned potentials proposed, and r²SCAN+rVV10, optB88-vdW and RPBE are single points on those structures. optB88-vdW is close kin to rev-vdW-DF2, so their agreement shows little, and RPBE has no dispersion, so it binds large fragments too weakly. A star marks what is adsorbed. Each fragment is alone in its cell on a clean face, where a film that grows is crowded and rough. Energies are electronic, with no zero-point energy unless they say so. The slab is Nb27Si60, with its lowest 45 atoms held, in a cell of 1.53 nm² by 25 Å, with a dipole correction. Its k-mesh is 2×2 shifted for structures and 3×3 shifted for energies, which are extrapolated from a Gaussian smearing of 0.2 eV. Each energy had a search for lower electronic states. rev-vdW-DF2's also tested for a magnet, and the other methods have spin only where it found one. Wavenumbers are with the slab held still, so by the reduced mass the stretch of a bond to one of its atoms is too low, by up to about half where that atom is much the lighter. Reactants and products are each at their lowest found, and apart, from runs that aren't among those timed here. Free molecules and solids were relaxed in rev-vdW-DF2 too, in cells and meshes of their own, and each method has one cutoff for them and the slab. Atoms count as bonded within 1.22 times the sum of their covalent radii plus 0.1 Å, and hollows of different stacking aren't told apart.", "search": "The learned potential PET-MAD began 18 scans and 40 guesses with the bonds half made, and refined the lowest, which it also tried at 24 other places. Another learned potential climbed from 32 copies of the lowest tops. DFT tried 4 of the lowest paths, and a lower one may exist. Moves between sites and conformers are taken to be faster than the step. One calculator jumped between all these structures, which is the likely cause of any warning on its trajectory's energy.", "known_errors": ["Against 15 barriers of small molecules on Ru, Rh, Ir and NiAl, derived from measurements (three are those of functionals that match molecular beams, one of them RPBE), the mean absolute error was 0.41 eV (46% of the mean size) in rev-vdW-DF2, 0.50 (55%) in r²SCAN+rVV10, 0.35 (39%) in optB88-vdW and 0.16 (18%) in RPBE. On average rev-vdW-DF2 put the 7 from the gas 0.56 eV (77%) too low, the 5 splittings on the surface 0.29 eV (31%) too low and the 3 recombinations 0.28 eV (22%) too high. In rev-vdW-DF2, 29 differences between them of over 0.2 eV (0.87 on average) were 58% off, and 86% had the right sign. So rev-vdW-DF2 missed our pass mark (0.2 eV and 25%, with differences under 50% off and 85% right in sign). RPBE met it. Trends between faces are barely tested. No measured case had a halogen, a precursor or a large ligand, or was on Mo or a silicide.", "A random 162 steps were searched again on PET-MAD alone, about three times as hard and from another seed. In rev-vdW-DF2 its top was over 0.1 eV lower (about 14% of a typical barrier) in 24, and that much higher in 11. Only 10 of the lower ones were converged saddles that lead to the products, and those were at most 0.5 eV lower.", "As a test of the program alone, VASP made r²SCAN+rVV10 single points on the same structures for 1099 steps of smaller fragments without spin. Its barriers differed from our DFT code's by a mean 0.004 eV (0.6% of their mean size), and by at most 0.03."], "outcome": "The top is a saddle that was converged on DFT's forces, with a negative curvature along its mode. DFT relaxations from its two sides gave the structures before and after it. Those could stop at 0.05 eV/Å, so either may be a shelf and no true minimum.", "top_above_the_reactants_eV": {"rev-vdW-DF2": 1.66, "r²SCAN+rVV10": 1.7, "optB88-vdW": 1.64, "RPBE": 1.55, "range": "0.15 eV, 9% of their mean size (0.06 eV without RPBE)"}, "top_above_the_free_molecule_eV": {"rev-vdW-DF2": 0.61, "r²SCAN+rVV10": 0.43, "optB88-vdW": 0.57, "RPBE": 1.13, "range": "0.70 eV, 102% of their mean size (0.18 eV without RPBE)", "signs": "agree"}, "reaction_energy_eV": {"rev-vdW-DF2": -1.36, "r²SCAN+rVV10": -1.44, "optB88-vdW": -1.32, "RPBE": -1.19, "range": "0.25 eV, 19% of their mean size (0.12 eV without RPBE)", "signs": "agree"}, "rates": {"about": "By transition-state theory, at kT/h over the highest in free energy of the top and the two sides, with no tunnelling, diffusion or count of equivalent paths. Where two fragments meet, a constant is per site, and is to be multiplied by both coverages. The adsorbate's atoms vibrate harmonically on a rigid slab, with imaginary modes and those under 50 cm⁻¹ raised to that, which understates the entropy of what is loosely bound.", "°C": [200, 300, 400], "forward": {"rev-vdW-DF2_zero_point_change_to_the_top_eV": -0.2, "rev-vdW-DF2_prefactor_over_the_top_at_300_°C_per_s": "7.0e+13", "log10_rate_constant_per_s": {"rev-vdW-DF2": [-1.8, 1.0, 3.1], "r²SCAN+rVV10": [-2.3, 0.6, 2.7], "optB88-vdW": [-1.6, 1.2, 3.2], "RPBE": [-0.7, 1.9, 3.8], "range": [1.6, 1.3, 1.1], "range_without_RPBE": [0.7, 0.6, 0.5]}}, "backward": {"rev-vdW-DF2_zero_point_change_to_the_top_eV": -0.08, "rev-vdW-DF2_prefactor_over_the_top_at_300_°C_per_s": "2.6e+14", "log10_rate_constant_per_s": {"rev-vdW-DF2": [-17.0, -11.4, -7.5], "r²SCAN+rVV10": [-18.4, -12.5, -8.4], "optB88-vdW": [-16.4, -10.9, -7.0], "RPBE": [-14.1, -9.1, -5.5], "range": [4.3, 3.4, 2.9], "range_without_RPBE": [2.0, 1.6, 1.4]}}, "from_the_gas": {"about": "Of an ideal gas that is trapped at every collision, and then either leaves or takes this step, on 15 sites a nm².", "collisions_per_site_and_s_at_10_Pa": [14000.0, 13000.0, 12000.0], "log10_chance_per_collision": {"rev-vdW-DF2": [-8.6, -7.5, -6.6], "r²SCAN+rVV10": [-6.7, -5.9, -5.3], "optB88-vdW": [-8.1, -7.1, -6.3], "RPBE": [-14.2, -12.1, -10.5], "range": [7.5, 6.2, 5.2], "range_without_RPBE": [1.9, 1.6, 1.3]}}}, "in_rev-vdW-DF2": {"apart": {"CH3NH2*": "N to 1 Nb", "CH3*": "C to 1 Nb and 1 Si; H to 1 Nb", "NH2*": "N to 1 Nb and 1 Si"}, "along_the_path": {"before": {"eV_against_the_top_on_the_structures_mesh": -1.42, "parting_C1–N5_Å": 1.49, "bonded": "N to 1 Si"}, "top": {"eV_against_the_top_on_the_structures_mesh": 0.0, "parting_C1–N5_Å": 2.22, "bonded": "N to 1 Nb and 1 Si"}, "after": {"eV_against_the_top_on_the_structures_mesh": -2.01, "parting_C1–N5_Å": 2.97, "bonded": "C to 2 Nb and 1 Si; H to 1 Nb (×2); N to 1 Nb and 1 Si"}}, "at_the_top": {"bonds_to_the_slab_Å": {"N5–Si(s)": [1.81], "N5–Nb(s)": [2.69]}, "own_bonds_Å": {"C1–H2": 1.09, "C1–H3": 1.09, "C1–H4": 1.09, "N5–H6": 1.02, "N5–H7": 1.03}, "bader_charge_e": -0.47, "bader_charges_e": {"C1": -0.04, "H2": 0.05, "H3": 0.04, "H4": 0.05, "N5": -1.37, "H6": 0.4, "H7": 0.4}, "work_function_eV": {"clean": 4.98, "with_it": 4.41}, "d_band_centre_of_the_bonded_atoms_when_clean_eV": 0.64, "moment_of_the_cell_μB": 0.82, "largest_move_of_a_slab_atom_Å": 0.15, "wavenumbers_cm-1": "532i 54 87 94 146 169 466 531 565 611 648 782 858 1364 1373 1472 3012 3179 3183 3325 3436", "structure_Å": "C1 0.00 0.00 3.19; H2 -0.89 0.53 2.86; H3 0.62 0.47 3.96; H4 0.00 -1.09 3.12; N5 1.22 0.40 1.38; H6 2.06 -0.03 1.78; H7 1.18 1.41 1.55; Nb(s) 2.77 0.92 -0.75; Si(s) 0.38 -0.33 -0.05"}}, "notes": ["No barrier was sought between the gas and its adsorbed state."], "doubts": ["Some of these results are doubtful; see the notes after them."], "notes_on_the_results": {"doubts": ["CH3NH2* moves an atom of the slab by 0.86 Å, so it doesn't simply lie on the face as that was cut."]}, "run_times": ["a search for a fragment's poses with the learned potential PET-MAD (94 atoms): 160 s on 16 vCPUs (AMD EPYC).", "a search for a step's saddles with the learned potential PET-MAD (94 atoms): 1,198 s on 16 vCPUs (Intel Xeon).", "rev-vdW-DF2 search for a saddle and its ends in our DFT code, with the learned potential PET-MAD choosing the steps, 3 runs (94 atoms): 1,104 to 3,196 s each on 16 vCPUs (AMD EPYC, Intel Xeon).", "rev-vdW-DF2 relaxation of a slab in our DFT code (87 atoms): 33 s on 16 vCPUs (AMD EPYC).", "rev-vdW-DF2 single point on a slab in our DFT code, with a search for lower electronic states, 4 runs (87 to 94 atoms): 16 to 1,324 s each on 16 vCPUs (AMD EPYC, Intel Xeon).", "r²SCAN+rVV10 single point on a slab in our DFT code, with a search for lower electronic states, 3 runs (87 to 94 atoms): 89 to 418 s each on 16 vCPUs (AMD EPYC, Intel Xeon).", "optB88-vdW single point on a slab in our DFT code, with a search for lower electronic states, 3 runs (87 to 94 atoms): 48 to 467 s each on 16 vCPUs (AMD EPYC, Intel Xeon).", "RPBE single point on a slab in our DFT code, with a search for lower electronic states, 3 runs (87 to 94 atoms): 24 to 221 s each on 16 vCPUs (AMD EPYC, Intel Xeon).", "searches for saddles and their ends with a learned potential, and not DFT (94 atoms): 8 s on one shared H100.", "rev-vdW-DF2 force constants of an adsorbate by finite differences in our DFT code, 4 runs (94 atoms): 340 to 1,190 s each on 16 vCPUs (AMD EPYC, Intel Xeon)."]}